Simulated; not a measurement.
{"formula": "Sr2GeN2", "space_group": "Cmce", "property": "electron–phonon coupling and superconductivity", "method": {"name": "An attempt at harmonic phonons and their coupling to the electrons by linear response in r²SCAN, without spin–orbit coupling, and then at the isotropic Eliashberg equations, with an assumed μ* of 0.13, the conventional value (arXiv:cond-mat/9604124), which we take at the phonons' root mean square energy", "program": "dft"}, "notes": ["The DFT code relaxed the crystal again in r²SCAN, where its volume is the same. Linear response gave its harmonic phonons and their coupling to the electrons, on a mesh that stands for a supercell 11 Å wide. The electrons' smearing of 0.4 eV, with which the phonons were calculated, can hide a weak charge-density wave. For the sums over the Fermi surface, the phonons and their coupling were interpolated onto a much denser mesh.", "The remaining notes are on the crystal's structure and ground state.", "A real form can lie above another if it is made at high pressure or temperature. DFT can also misrank two forms, as r²SCAN puts rutile above anatase, and hcp Co above bcc."], "caution": "Some of these results are doubtful; see the notes after them.", "values": {"electron_phonon_coupling_lambda": null, "superconducting_temperature_K": null}, "structure": {"cell": {"a": 5.425, "b": 11.365, "c": 12.2}, "sites": [["Sr", "8f", 0, 0.0481, 0.1422], ["Sr", "8f", 0, 0.144, 0.5588], ["Ge", "8f", 0, 0.2398, 0.3203], ["N", "8f", 0, 0.0794, 0.3586], ["N", "8f", 0, 0.1604, 0.9401]], "relaxed_in": "r²SCAN", "starting_structure": "a calculated one from the Materials Project"}, "ground_state": {"method": "r²SCAN", "program": "dft", "energy_above_hull_meV_per_atom": 7, "magnetic_order": "none"}, "notes_on_the_results": {"notes": ["No value is given. It is a semimetal or a poor metal, with a plasma energy of 0.6 eV in r²SCAN, whose few carriers depend too much on the functional and the mesh.", "The run's numbers follow all the same. They may be far off.", "Coupling: λ = 0.05, with 0.03 states per eV per atom at r²SCAN's Fermi level. The density of states is averaged over much less than 0.1 eV, and a mean over that range differs from it. The phonons that couple have a logarithmic mean of 24.9 meV and a root mean square of 37.2 meV, so λ⟨ω²⟩ = 69 meV². That product goes inversely as the mass of the atoms that move, so it weighs light atoms most, and compares the strength of scattering only between crystals of like masses. The highest phonon is 81.4 meV.", "Phonons under 25.0 meV give half of λ. By wavevector, the 6% of the zone that couples most strongly gives half. The three lowest of the 60 branches give 3%. By the atoms that move, Sr gives 0.02, Ge gives 0.01 and N gives 0.02.", "Transition: the isotropic Eliashberg equations give none down to 0.1 K with an assumed repulsion of μ* = 0.13, or even 0.10.", "The coupling makes the electrons 1 + λ = 1.05 times as heavy, and with that their heat capacity over the temperature is γ = 0.34 mJ/(mol K²) per formula unit. The bands alone give a plasma energy of E = 0.6 eV and a Fermi speed of v = 0.28 × 10⁶ m/s, in the mean over directions. With no isotropic transition, no gap, penetration depth or coherence length is given.", "With an eighth of the points on the mesh for the Fermi surface, λ comes out 33% higher. The density of states on the mesh for the Fermi surface is 3% below the converged one, so λ is probably about as much too low. The figure that is given for the states at the Fermi level is the converged one, and not the mesh's. The phonons' own mesh wasn't refined. The phonons were calculated directly at none of the wavevectors that would double the primitive cell, so an instability there could be missed. The usual correction of the interpolated phonons, from a finer mesh of k-points, couldn't be had, so they are interpolated plainly, which can put λ a fifth or more off.", "The remaining notes are on the crystal's structure and ground state.", "The crystal lies 7 meV per atom above another structure of this formula, a measured one (COD 1005028) in space group P4_2/mbc.", "The ground state's bands, in r²SCAN, touch or overlap only slightly, and that functional can close a real gap."], "on_the_method": {"known_error": "In our tests on 39 superconductors it gave 0.3 to 5.5 times the measured transition temperature, and typically 1.3 times, on 20 its λ was typically 1.5 times the value inferred from experiment, and a few metals that hardly superconduct, or don't, got transitions of up to 12 K. Those runs had passed the checks that this one failed."}}, "run_times": {"this_property": ["r²SCAN single point (20 atoms, 24 k-points): 29 s on 4 vCPUs (Intel Xeon).", "r²SCAN single point (20 atoms, 240 k-points): 16 s on 16 vCPUs (Intel Xeon).", "r²SCAN relaxation, 2 runs (20 atoms): 15 s (81 k-points, 4 steps) and 15 s (147 k-points, 2 steps) on 16 vCPUs (Intel Xeon).", "r²SCAN DFPT electron–phonon coupling with its ground state, Boltzmann resistivity and Eliashberg equations (20 atoms, 135 k-points, 5-point q-mesh, 2,560-point fine k- and q-mesh): 90 min on 60 vCPUs (Intel Xeon).", "Together these used 90 vCPU-hours."]}}